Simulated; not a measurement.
{"formula": "LuAgSe2", "space_group": "P-3m1", "property": "orbital make-up of the electronic states", "method": {"name": "r²SCAN, with Löwdin's projections of the states", "program": "our DFT code", "known_error": "In our tests on 61 crystals, our DFT code and VASP agreed within 0.05 eV on a centre and 1 point on a share nine times in ten, but another choice of orbitals often changes a share by 10 to 60% of itself, and typically moves a centre by 0.1 eV, or by 0.3 for an early metal's d and 0.7 for a metal's p."}, "notes": ["Our DFT code projects the states on free atoms' orbitals, made orthogonal by Löwdin's method, and our own script averages over energy, so counts and shares are approximate.", "A shell's centre is the mean energy of the middle 80% of its filled states, over all its element's atoms, and its marks are the means around their 10% and 90% points. Its count includes its share of the bonds, so a formally empty shell has one too.", "Energies are from the valence-band top, and states are counted down to −12 eV, or −17 for Lu 5d and Se 4p. A shell may have gaps between its marks, so its centre is a mean and needn't be a level. Weight in a distant band can pull a mark far out, and the centre too.", "The shares of the highest filled and the lowest empty state are means over any states that are degenerate with them. Those within 0.3 eV can differ, since a flatter band nearby can outweigh that state.", "The rest of the states lies in shells that aren't named, such as most elements' outer s, or in no orbital, as between the atoms. Most metals' empty p shells aren't projected on, so their neighbours' counts and shares take in part of that weight.", "The d shell of Lu is wide enough to take in part of the neighbours' states, so its weight in the filled states can be too high.", "r²SCAN puts Lu's filled 4f levels too high, so their centre is too shallow.", "These states are calculated without spin–orbit coupling, which would split Lu 4f and Se 4p.", "The remaining notes are on the crystal's structure and ground state.", "r²SCAN puts Cu's and Ag's filled d levels too high, so such a compound's gap is typically 0.6 to 1.1 eV too narrow, and can close."], "structure": {"cell": {"a": 4.01, "c": 6.676}, "sites": [["Ag", "1a", 0, 0, 0], ["Lu", "1b", 0, 0, 0.5], ["Se", "2d", "1/3", "2/3", 0.2605]], "relaxed_in": "r²SCAN", "starting_structure": "a calculated one from the Alexandria database"}, "values": {"filled_shells": {"Ag 4d": {"electrons_per_atom": 9.9, "centre_eV": -3.41, "lower_mark_eV": -4.3, "upper_mark_eV": -1.8}, "Lu 5d": {"electrons_per_atom": 1.9, "centre_eV": null, "lower_mark_eV": null, "upper_mark_eV": -1.1}, "Lu 4f": {"electrons_per_atom": 14.0, "centre_eV": -4.79, "lower_mark_eV": -4.9, "upper_mark_eV": -4.7}, "Se 4p": {"electrons_per_atom": 4.7, "centre_eV": -2.73, "lower_mark_eV": -4.6, "upper_mark_eV": -0.8}}, "shares_within_0.3_eV_of_the_valence_band_top_percent": {"Se 4p": 78, "Ag 4d": 17, "Lu 5d": 2, "Lu 4f": 1, "the rest": 2}, "shares_within_0.3_eV_of_the_conduction_band_bottom_percent": {"Lu 5d": 65, "Se 4p": 12, "Ag 4d": 2, "the rest": 21}, "shares_of_the_highest_filled_state_percent": {"Se 4p": 82, "Ag 4d": 16, "Lu 4f": 1, "the rest": 1}, "shares_of_the_lowest_empty_state_percent": {"Lu 5d": 75, "Se 4p": 10, "Ag 4d": 1, "the rest": 14}}, "ground_state": {"method": "r²SCAN", "program": "our DFT code", "energy_above_hull_meV_per_atom": 10, "magnetic_order": "none"}, "notes_on_the_results": {"notes": ["Part of Lu 5d lies far down, among the s bands, which pull its lower mark down to −12.7 eV, and can pull its centre too, which comes out at −3.92 eV, so neither is given as a value."]}, "run_times": {"this_property": ["Our DFT code, r²SCAN single point with density of states (4 atoms, 196 k-points, 2,304-point k-mesh for the density of states): 18 s on 4 vCPUs (Intel Xeon)."]}}